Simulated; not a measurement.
{"formula": "Cu2SnF8", "space_group": "C2/m", "property": "infrared spectrum", "method": {"name": "r²SCAN, from the harmonic vibrations at Γ and the Born charges, with those charges from Berry phases, and with the electronic permittivity in HSE06", "program": "dft", "known_error": "In our tests of r²SCAN on 200 measured infrared and Raman lines of 41 crystals, half of the frequencies were within 1.6% and nine in ten within 7%, soft ones worst, but no intensity was compared with a measurement; none of those tests was on a magnet."}, "notes": ["In our tests HSE06's electronic permittivity was 5% below the measured one in MnO, and 7 to 25% below PBEsol+U's in four oxides.", "By symmetry, the optical modes are 9Ag + 6Bg, seen in Raman spectra alone; and 6Au + 9Bu, seen in infrared spectra alone.", "Only a few kinds of bond are examined in naming a mode's motion, so it may also stretch others.", "The lines are at their harmonic, transverse frequencies. Stability away from Γ wasn't calculated. Intensities are areas, averaged over directions and for a mole of the formula as it's written. A relative one has the largest as 100, and is null where symmetry forbids the line. Brackets give the direction of the field that is absorbed. Only the main shares of the kinetic energy are given.", "The values leave out spin–orbit coupling.", "The remaining notes are on the crystal's structure and ground state.", "r²SCAN can choose the wrong magnetic order, or give one to a crystal that really has none."], "caution": "Some of these results are doubtful; see the notes after them.", "values": {"infrared_active_lines": 15, "strongest_line_cm-1": 550, "its_intensity_km_per_mol": 630, "total_intensity_km_per_mol": 2452, "highest_polar_longitudinal_frequency_cm-1": 655, "lines": [{"frequency_cm-1": 74, "symmetry": "Bg", "relative_intensity": null, "raman_active": true, "kinetic_energy": "F 93%"}, {"frequency_cm-1": 92, "symmetry": "Ag", "relative_intensity": null, "raman_active": true, "kinetic_energy": "F 74%, Cu 26%"}, {"frequency_cm-1": 93, "symmetry": "Bu (⊥ b)", "relative_intensity": 7, "raman_active": false, "kinetic_energy": "Cu 57%, Sn 25%, F 18%"}, {"frequency_cm-1": 121, "symmetry": "Au (∥ b)", "relative_intensity": 3, "raman_active": false, "kinetic_energy": "F 86%"}, {"frequency_cm-1": 125, "symmetry": "Bg", "relative_intensity": null, "raman_active": true, "kinetic_energy": "F 60%, Cu 40%"}, {"frequency_cm-1": 131, "symmetry": "Ag", "relative_intensity": null, "raman_active": true, "kinetic_energy": "Cu 95%"}, {"frequency_cm-1": 157, "symmetry": "Bu (⊥ b)", "relative_intensity": 55, "raman_active": false, "kinetic_energy": "F 78%"}, {"frequency_cm-1": 172, "symmetry": "Bu (⊥ b)", "relative_intensity": 0, "raman_active": false, "kinetic_energy": "F 60%, Cu 23%, Sn 17%"}, {"frequency_cm-1": 176, "symmetry": "Au (∥ b)", "relative_intensity": 5, "raman_active": false, "kinetic_energy": "F 83%"}, {"frequency_cm-1": 198, "symmetry": "Bg", "relative_intensity": null, "raman_active": true, "kinetic_energy": "F 97%"}, {"frequency_cm-1": 199, "symmetry": "Au (∥ b)", "relative_intensity": 26, "raman_active": false, "kinetic_energy": "F 83%"}, {"frequency_cm-1": 209, "symmetry": "Ag", "relative_intensity": null, "raman_active": true, "kinetic_energy": "F 67%, Cu 33%"}, {"frequency_cm-1": 217, "symmetry": "Bu (⊥ b)", "relative_intensity": 13, "raman_active": false, "kinetic_energy": "F 66%, Sn 32%"}, {"frequency_cm-1": 232, "symmetry": "Bg", "relative_intensity": null, "raman_active": true, "kinetic_energy": "F 84%, Cu 16%"}, {"frequency_cm-1": 268, "symmetry": "Ag", "relative_intensity": null, "raman_active": true, "kinetic_energy": "F 88%"}, {"frequency_cm-1": 270, "symmetry": "Au (∥ b)", "relative_intensity": 5, "raman_active": false, "kinetic_energy": "F 56%, Cu 31%"}, {"frequency_cm-1": 285, "symmetry": "Ag", "relative_intensity": null, "raman_active": true, "kinetic_energy": "F 99%"}, {"frequency_cm-1": 287, "symmetry": "Bu (⊥ b)", "relative_intensity": 8, "raman_active": false, "kinetic_energy": "F 88%"}, {"frequency_cm-1": 297, "symmetry": "Bg", "relative_intensity": null, "raman_active": true, "kinetic_energy": "F 67%, Cu 33%", "motion": "stretches Cu–F"}, {"frequency_cm-1": 312, "symmetry": "Au (∥ b)", "relative_intensity": 19, "raman_active": false, "kinetic_energy": "F 71%, Cu 24%", "motion": "stretches Cu–F"}, {"frequency_cm-1": 326, "symmetry": "Bu (⊥ b)", "relative_intensity": 21, "raman_active": false, "kinetic_energy": "F 73%, Sn 17%"}, {"frequency_cm-1": 350, "symmetry": "Ag", "relative_intensity": null, "raman_active": true, "kinetic_energy": "F 92%"}, {"frequency_cm-1": 450, "symmetry": "Ag", "relative_intensity": null, "raman_active": true, "kinetic_energy": "F 99%", "motion": "stretches Sn–F and Cu–F"}, {"frequency_cm-1": 477, "symmetry": "Bg", "relative_intensity": null, "raman_active": true, "kinetic_energy": "F 99%", "motion": "stretches Sn–F and Cu–F"}, {"frequency_cm-1": 493, "symmetry": "Bu (⊥ b)", "relative_intensity": 7, "raman_active": false, "kinetic_energy": "F 71%, Cu 17%", "motion": "stretches Cu–F and Sn–F"}, {"frequency_cm-1": 511, "symmetry": "Ag", "relative_intensity": null, "raman_active": true, "kinetic_energy": "F 78%, Cu 22%", "motion": "stretches Cu–F"}, {"frequency_cm-1": 550, "symmetry": "Au (∥ b)", "relative_intensity": 86, "raman_active": false, "kinetic_energy": "F 82%, Sn 18%", "motion": "stretches Sn–F"}, {"frequency_cm-1": 550, "symmetry": "Bu (⊥ b)", "relative_intensity": 100, "raman_active": false, "kinetic_energy": "F 80%", "motion": "stretches Cu–F and Sn–F"}, {"frequency_cm-1": 576, "symmetry": "Bu (⊥ b)", "relative_intensity": 33, "raman_active": false, "kinetic_energy": "F 90%", "motion": "stretches Sn–F"}, {"frequency_cm-1": 608, "symmetry": "Ag", "relative_intensity": null, "raman_active": true, "kinetic_energy": "F 97%", "motion": "stretches Sn–F and Cu–F"}]}, "structure": {"cell": {"a": 8.856, "b": 6.785, "c": 4.556, "beta": 92.6}, "sites": [["Cu", "4i", 0.3836, 0, 0.7397], ["Sn", "2a", 0, 0, 0], ["F", "4i", 0.1692, 0, 0.7283], ["F", "4i", 0.4079, 0, 0.2524], ["F", "8j", 0.1105, 0.2051, 0.2284]], "relaxed_in": "r²SCAN", "starting_structure": "a calculated one from the Alexandria database"}, "ground_state": {"method": "r²SCAN", "program": "dft", "energy_above_hull_meV_per_atom": 49, "magnetic_order": "antiferromagnetic"}, "notes_on_the_results": {"notes": ["The second strongest line, at 550 cm⁻¹, is 86% as strong as the strongest, so a small error could make them change places.", "The Born charges, as means over directions and each element's atoms, are 2.16 for Cu, 4.00 for Sn and −1.04 for F. A line's dipole needn't follow from the mean Born charges, since their principal values run from −1.96 to −0.61 for F.", "The remaining notes are on the crystal's structure and ground state.", "Without a U, the gap in r²SCAN of a compound with moments on an open d shell can be several times too narrow."]}, "run_times": {"this_property": ["r²SCAN finite-difference Γ-point phonons with their ground state (22 atoms, 90 k-points, spin-polarised): 8.3 min on 16 vCPUs (Intel Xeon).", "r²SCAN single point with Berry-phase polarisation, 21 runs (22 atoms, 240 k-points, spin-polarised): 17 s to 2.0 min each on 16 vCPUs, summing to 27 min.", "HSE06 single point (22 atoms, 36 k-points, spin-polarised): 40 s on 16 vCPUs (Intel Xeon).", "HSE06 DFPT permittivity and Born charges with their ground state (22 atoms, 36 k-points, further k-points of its own for the field's response, spin-polarised): 7.7 min on 32 vCPUs (Intel Xeon).", "Together these used 14 vCPU-hours."]}}